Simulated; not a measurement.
{"formula": "SrCl2", "space_group": "Fm-3m", "property": "the electronic and static permittivities, Born charges and optical vibrations at Γ", "method": {"name": "the dielectric response, starting from the crystal as relaxed in r²SCAN0", "program": "our DFT code", "run_in": "r²SCAN0", "as_run": ["Our DFT code calculated the response to a field and the vibrations at Γ by perturbation theory in r²SCAN0, for the relaxed crystal."], "by_quantity": ["birefringence: r²SCAN0, of the electrons alone, at long wavelengths; in size", "refractive index: r²SCAN0, of the electrons alone, at long wavelengths"], "in_general": "Perturbation theory gives the electronic permittivity and, except in most magnets, the Born charges. Where it can't take the ground state's functional, another stands in. Harmonic vibrations give the ions' part. Against measurements, r²SCAN's electronic permittivity was typically 5% off (HSE06's 2%), at worst 31% high or 66% low, and the top frequency 3%. Across 120 crystals, r²SCAN's static permittivity was typically 4% off below 20, and 21% above. Our DFT code gives the electrons' response and force constants. A repeat uses VASP. Our own scripts take slopes where runs give only forces or Berry phases, impose symmetry and sum rules, find the modes, and apply Gonze and Lee's formulas."}, "notes": ["Our DFT code calculated the response to a field and the vibrations at Γ by perturbation theory in r²SCAN0, for the relaxed crystal."], "values": {"electronic_permittivity": 2.65, "static_permittivity": 7.0, "refractive_index": 1.628, "birefringence": 0, "lowest_optical_vibration_at_Γ_in_cm⁻¹": 142, "highest_vibration_at_Γ_without_the_longitudinal_shift_in_cm⁻¹": 185, "highest_vibration_at_Γ_with_the_longitudinal_shift_in_cm⁻¹": 231}, "structure": {"cell": {"a": 6.979}, "sites": [["Sr", "4a", 0, 0, 0], ["Cl", "8c", 0.25, 0.25, 0.25]], "relaxed_in": "r²SCAN0", "starting_structure": "a measured one from the Crystallography Open Database"}, "notes_on_the_results": {"notes": ["Electronic permittivity ε∞, with the ions held: 2.65. Well below the gap and above the vibrations, the mean gives a refractive index of 1.628.", "Born charges in e, as means over directions: Sr +2.44, Cl −1.22.", "Static permittivity, with the ions free and the cell held: 7.01. The ions' part comes from the vibration at 142 cm⁻¹, whose kinetic energy is 55% Cl and 45% Sr.", "Optical vibrations at Γ, without the longitudinal shift, in cm⁻¹: 142* (×3), 185 (×3). Those marked * are infrared-active. The lowest one's kinetic energy is 55% Cl and 45% Sr, and the highest one's 100% Cl. With the field that a long polar wave brings, the highest frequency in any direction is 231 cm⁻¹, and that vibration's kinetic energy is 55% Cl and 45% Sr."]}, "run_times": {"this_calculation": ["Our DFT code, r²SCAN0 DFPT Γ-point phonons with their ground state (3 atoms, 5×5×5 k-mesh): 3.1 min on 16 vCPUs (Intel Xeon).", "Our DFT code, r²SCAN0 single point (3 atoms, 3×3×3 k-mesh): 7 s on 16 vCPUs (Intel Xeon).", "Our DFT code, r²SCAN0 DFPT permittivity and Born charges with their ground state (3 atoms, 3×3×3 k-mesh): 14 s on 16 vCPUs (Intel Xeon).", "Together these used 55 vCPU-minutes."]}}